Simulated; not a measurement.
{"material": "amorphous SiO₂/largely crystalline HfO₂ with an oxide layer of 75% Lu and 25% Zr", "family": "dipole layers between amorphous silica and largely crystalline hafnia", "design": {"dopant": "Lu", "codopant": "Zr", "share": 25}, "added_cations_1e14_per_cm2": {"Lu": 5.44, "Zr": 1.81}, "method": "Learned potentials made this structure. NEP89 quenched the two films, and PET-MAD relaxed them, and then, with every mass set to 25 u, melted the middle of the stack at 5000 K, held it at 3200 K for 4.5 ps, cooled it to 1400 K in 9 ps and then to 100 K, and relaxed it. r²SCAN at 500 eV (PAW, Γ point, dipole correction) then relaxed it for up to 12 steps, towards 0.12 eV/Å. Atoms tagged 0 stayed where the potentials put them, and those tagged 2 moved as one body. The undoped stacks' and crystalline oxides' values were calculated beforehand in the DFT code, with the same PAW files. A threshold shift is the vacuum step of a blank, which is the same stack with a layer of HfO₂, less this stack's.", "check_against_measurements": "This method missed its check: for six elements, differences between mean shifts were 0.32 V off, where 0.25 was allowed and predicting no change gives 0.44. That supports a large change's direction, and not its size. The other quantities are unchecked. No measured shift was compared for Lu. No measured shift was compared for Zr.", "limits": "There is no silicon channel, gate metal or fixed charge, and the layer was put at the interface by hand. The potentials have no explicit long-range electrostatics. PET-MAD's energies favour large dipoles more than r²SCAN's do, so it probably exaggerates differences between layers. The slab's free faces can set its gap. The melt's height is fixed by an assumed volume for each oxide, which the added thickness mostly repeats.", "note": "This is one small glass. Its step scatters from glass to glass by 0.6 to 1.2 V, depending on the layer, so only the mean of many is a prediction. A state's shares are as the DFT code divides it among the atoms, and another division would give other shares.", "zero_of_the_shifts": "The blank only adds HfO₂ to HfO₂, which should shift nothing, yet its vacuum step lies 0.26 ± 0.05 V from that of the stack with no layer, for an unknown cause. So the zero of these shifts is unsure by about that much, and those from the blank were mostly more negative than the measured ones. This layer's mean shift is negative from the blank and positive from the stack with no layer, so the calculation doesn't show which way it moves a threshold.", "threshold_shift_of_all_cells_V": {"mean": -0.255, "standard_error": 0.071, "cells": 127, "mean_from_the_stack_with_no_layer": 0.009}, "r2SCAN": {"vacuum_step_hafnia_less_silica_eV": -1.858, "slab_gap_eV": 3.428, "highest_filled_state_shares": {"Si": 0.04, "O": 0.89, "Hf": 0.0, "Lu": 0.07, "Zr": 0.0}, "lowest_empty_state_shares": {"Si": 0.0, "O": 0.47, "Hf": 0.52, "Lu": 0.01, "Zr": 0.0}, "threshold_shift_V": 0.318, "largest_force_left_eV_per_angstrom": 0.23, "dopants": {"Lu": {"effective_coordination_number": 5.41, "oxygen_bond_angstrom": 2.218, "share_of_its_oxygens_on_Si": 0.33, "share_of_its_oxygens_on_Hf": 0.67}, "Zr": {"effective_coordination_number": 5.76, "oxygen_bond_angstrom": 2.142, "share_of_its_oxygens_on_Si": 0.18, "share_of_its_oxygens_on_Hf": 0.64}}, "Si_O_Si_bridges": 42, "oxygens_on_one_Si": 12, "O_O_bonds": 0}, "structure_from_the_learned_potentials": {"cell_angstrom": [10.5, 10.5, 30.0], "elements": "Si O Si O O O O Si Si Si O Si Si O O O O O Si O O O Si Si O O Si O O Si Si O Si O O O O O Si O O Si O O O O O Si Si O O O O Si Si O O O O O O Si Si O O O O Si O Si O O O Hf Hf O Hf Hf O Hf Hf O O O O O O O O O Hf Hf Hf O O O O O O O Hf Hf Hf Hf O O O O Hf O O O Hf O O Hf O O O O O Hf O O O O O Hf O O O O Hf O Hf Hf Hf Hf O O O O O Hf O Lu O O Lu O O O O Lu Lu O O Lu Zr Lu O O O O Zr", "tags": "111110010000110110011101010101100001001110000101001011000001110010111011222111211211211111222111121211121212111112122212112122121112111112111221111111111111111111111", "positions_angstrom": [[6.235, 6.363, 9.985], [10.456, 5.952, 16.063], [0.73, 3.885, 10.799], [3.878, 3.894, 13.572], [6.989, 0.543, 9.68], [4.228, 0.771, 6.371], [3.615, 0.023, 8.725], [0.707, 6.837, 10.303], [8.544, 1.323, 6.486], [1.654, 8.799, 6.991], [7.317, 7.693, 6.468], [6.32, 3.353, 6.523], [9.878, 7.847, 12.84], [7.378, 2.838, 10.526], [10.498, 6.438, 8.912], [6.442, 8.289, 13.581], [1.785, 3.026, 11.668], [3.289, 8.769, 6.822], [4.272, 9.977, 7.34], [6.924, 7.254, 11.165], [4.834, 9.901, 11.774], [9.302, 9.378, 12.887], [1.027, 1.058, 6.202], [6.349, 2.047, 9.536], [3.034, 5.487, 8.388], [4.975, 1.903, 10.48], [7.544, 6.204, 7.11], [10.39, 7.806, 11.275], [8.376, 9.32, 8.351], [4.81, 0.993, 11.855], [8.39, 2.848, 11.78], [3.107, 3.1, 7.497], [0.102, 6.146, 7.332], [7.594, 2.522, 5.938], [7.888, 10.376, 6.071], [0.809, 5.45, 11.167], [9.104, 5.886, 6.803], [1.35, 9.315, 8.532], [1.84, 1.44, 11.825], [9.574, 0.102, 10.476], [2.232, 7.313, 10.097], [2.081, 4.222, 8.032], [1.308, 1.248, 7.808], [0.946, 4.78, 7.025], [2.177, 1.953, 5.424], [3.237, 7.372, 13.594], [8.712, 1.345, 8.131], [7.036, 6.993, 12.787], [7.343, 9.203, 7.071], [6.665, 4.953, 6.53], [5.664, 1.747, 13.008], [1.139, 9.95, 5.944], [8.591, 1.356, 12.508], [3.443, 6.233, 9.838], [8.544, 0.18, 9.255], [5.803, 9.532, 7.463], [6.145, 2.661, 8.001], [0.892, 7.412, 6.682], [7.179, 6.339, 8.689], [8.636, 6.855, 13.105], [1.211, 3.669, 9.285], [9.673, 0.205, 12.111], [2.012, 0.276, 8.919], [4.918, 3.121, 5.686], [6.116, 5.782, 13.238], [10.025, 1.533, 5.842], [1.8, 0.745, 10.397], [5.496, 8.044, 20.468], [5.951, 4.865, 10.385], [3.613, 2.255, 6.197], [4.8, 7.068, 9.584], [9.774, 3.296, 11.107], [1.998, 9.74, 22.727], [9.004, 8.068, 23.858], [0.265, 5.632, 22.249], [0.613, 3.978, 17.73], [9.031, 2.752, 21.632], [0.045, 10.124, 16.242], [9.014, 4.642, 22.755], [0.615, 4.183, 15.331], [2.115, 2.588, 17.688], [7.255, 6.823, 23.985], [5.776, 2.433, 15.695], [7.249, 1.096, 21.368], [5.503, 1.676, 23.432], [3.774, 1.217, 21.49], [8.928, 9.988, 19.174], [2.319, 5.491, 15.325], [0.617, 0.761, 12.621], [7.533, 6.243, 20.404], [3.746, 0.341, 23.265], [7.247, 0.34, 23.276], [5.502, 8.077, 23.851], [3.44, 6.226, 20.274], [3.769, 3.716, 21.236], [2.102, 9.71, 18.944], [4.47, 10.237, 14.809], [3.757, 9.263, 24.568], [0.284, 1.143, 17.621], [9.005, 1.672, 23.448], [8.948, 8.113, 20.22], [4.6, 8.819, 13.439], [5.414, 2.795, 17.629], [3.765, 5.635, 22.248], [5.894, 4.784, 17.645], [2.004, 1.676, 23.43], [9.296, 3.115, 15.745], [1.994, 7.169, 22.051], [9.25, 2.829, 17.783], [4.062, 8.824, 20.447], [6.923, 8.881, 20.469], [1.819, 6.756, 18.268], [2.031, 2.752, 21.654], [5.515, 4.649, 22.745], [8.691, 7.323, 18.339], [0.244, 0.338, 23.275], [5.496, 7.168, 22.045], [3.755, 6.821, 23.988], [0.124, 6.459, 20.2], [0.25, 9.258, 24.576], [3.758, 1.334, 17.411], [7.15, 0.51, 19.347], [7.244, 9.261, 24.576], [1.988, 2.611, 15.647], [2.014, 4.646, 22.746], [0.255, 6.817, 23.994], [7.272, 3.689, 21.222], [7.27, 5.633, 22.247], [0.281, 3.734, 21.24], [8.978, 0.335, 15.352], [1.892, 9.692, 15.615], [5.504, 9.741, 22.716], [7.202, 5.978, 18.536], [0.29, 8.975, 20.526], [0.337, 0.328, 19.61], [10.397, 6.136, 18.021], [5.501, 2.746, 21.644], [2.001, 8.072, 23.856], [7.397, 1.943, 17.792], [5.505, 2.057, 19.615], [0.301, 1.155, 21.468], [9.008, 7.165, 22.05], [8.998, 9.736, 22.73], [2.022, 7.818, 20.052], [0.828, 4.491, 13.477], [3.96, 2.02, 14.618], [5.548, 7.152, 19.063], [8.75, 4.704, 18.289], [3.872, 6.0, 18.064], [7.736, 3.578, 13.034], [9.258, 2.02, 19.675], [0.55, 7.657, 13.908], [5.594, 10.167, 18.426], [7.735, 1.955, 14.675], [5.623, 4.065, 12.254], [3.606, 7.636, 16.584], [3.264, 1.207, 12.548], [3.813, 9.693, 16.716], [1.661, 7.426, 15.627], [3.847, 0.387, 19.563], [3.582, 3.87, 17.917], [0.128, 8.29, 16.932], [1.964, 1.859, 19.636], [3.5, 5.362, 11.224], [2.636, 5.38, 13.166]]}, "structure_after_r2SCAN": {"cell_angstrom": [10.5, 10.5, 30.0], "elements": "Si O Si O O O O Si Si Si O Si Si O O O O O Si O O O Si Si O O Si O O Si Si O Si O O O O O Si O O Si O O O O O Si Si O O O O Si Si O O O O O O Si Si O O O O Si O Si O O O Hf Hf O Hf Hf O Hf Hf O O O O O O O O O Hf Hf Hf O O O O O O O Hf Hf Hf Hf O O O O Hf O O O Hf O O Hf O O O O O Hf O O O O O Hf O O O O Hf O Hf Hf Hf Hf O O O O O Hf O Lu O O Lu O O O O Lu Lu O O Lu Zr Lu O O O O Zr", "tags": "111110010000110110011101010101100001001110000101001011000001110010111011222111211211211111222111121211121212111112122212112122121112111112111221111111111111111111111", "positions_angstrom": [[6.255, 6.413, 9.992], [10.16, 6.311, 16.128], [0.732, 3.995, 10.804], [3.608, 4.173, 13.646], [6.988, 0.546, 9.694], [4.228, 0.771, 6.371], [3.615, 0.023, 8.725], [0.734, 6.929, 10.255], [8.544, 1.323, 6.486], [1.654, 8.799, 6.991], [7.317, 7.693, 6.468], [6.32, 3.353, 6.523], [9.941, 7.95, 12.775], [7.485, 2.908, 10.284], [10.498, 6.438, 8.912], [6.565, 8.44, 13.558], [1.729, 3.105, 11.707], [3.289, 8.769, 6.822], [4.272, 9.977, 7.34], [6.937, 7.32, 11.167], [4.967, 10.106, 11.747], [9.371, 9.485, 12.927], [1.027, 1.058, 6.202], [6.366, 2.056, 9.505], [3.034, 5.487, 8.388], [4.99, 2.013, 10.445], [7.544, 6.204, 7.11], [10.405, 7.919, 11.199], [8.376, 9.32, 8.351], [4.781, 1.179, 11.843], [8.336, 2.994, 11.623], [3.107, 3.1, 7.497], [0.102, 6.146, 7.332], [7.594, 2.522, 5.938], [7.888, 10.376, 6.071], [0.878, 5.564, 11.153], [9.104, 5.886, 6.803], [1.35, 9.315, 8.532], [1.778, 1.518, 11.79], [9.572, 0.123, 10.479], [2.262, 7.374, 10.034], [2.081, 4.222, 8.032], [1.308, 1.248, 7.808], [0.946, 4.78, 7.025], [2.177, 1.953, 5.424], [3.4, 7.525, 13.383], [8.712, 1.345, 8.131], [7.106, 7.106, 12.792], [7.343, 9.203, 7.071], [6.665, 4.953, 6.53], [5.505, 2.051, 13.006], [1.139, 9.95, 5.944], [8.488, 1.493, 12.369], [3.456, 6.259, 9.828], [8.544, 0.18, 9.255], [5.803, 9.532, 7.463], [6.145, 2.661, 8.001], [0.892, 7.412, 6.682], [7.179, 6.339, 8.689], [8.711, 6.955, 13.069], [1.233, 3.701, 9.31], [9.594, 0.332, 12.103], [2.012, 0.276, 8.919], [4.918, 3.121, 5.686], [6.191, 5.927, 13.339], [10.025, 1.533, 5.842], [1.768, 0.785, 10.386], [5.139, 8.281, 20.318], [5.985, 4.931, 10.456], [3.613, 2.255, 6.197], [4.817, 7.087, 9.567], [9.757, 3.471, 11.073], [1.634, 9.98, 22.572], [8.64, 8.309, 23.703], [-0.099, 5.872, 22.094], [0.271, 4.187, 17.7], [8.661, 2.988, 21.482], [-0.043, 10.695, 15.81], [8.65, 4.883, 22.6], [0.316, 4.548, 15.273], [1.785, 2.799, 17.561], [6.891, 7.064, 23.83], [5.451, 2.763, 15.596], [6.878, 1.344, 21.23], [5.138, 1.917, 23.277], [3.42, 1.46, 21.34], [8.545, 10.221, 19.077], [2.032, 5.813, 15.354], [0.539, 0.907, 12.623], [7.176, 6.468, 20.225], [3.381, 0.582, 23.11], [6.882, 0.581, 23.121], [5.138, 8.318, 23.696], [3.064, 6.471, 20.101], [3.404, 3.96, 21.088], [1.715, 9.978, 18.881], [4.542, 10.41, 14.691], [3.393, 9.504, 24.413], [-0.062, 1.423, 17.48], [8.641, 1.913, 23.293], [8.565, 8.361, 20.066], [4.722, 8.97, 13.352], [5.074, 3.084, 17.512], [3.401, 5.876, 22.093], [5.538, 5.057, 17.542], [1.64, 1.917, 23.275], [8.948, 3.529, 15.654], [1.629, 7.41, 21.896], [8.87, 3.017, 17.614], [3.71, 9.07, 20.309], [6.558, 9.119, 20.351], [1.398, 7.134, 18.082], [1.668, 2.986, 21.499], [5.151, 4.89, 22.59], [8.494, 7.504, 18.211], [-0.12, 0.579, 23.12], [5.131, 7.409, 21.89], [3.39, 7.062, 23.833], [-0.171, 6.633, 20.112], [-0.114, 9.499, 24.421], [3.443, 1.582, 17.228], [6.804, 0.776, 19.212], [6.88, 9.502, 24.421], [1.561, 2.812, 15.537], [1.65, 4.887, 22.591], [-0.109, 7.058, 23.84], [6.904, 3.932, 21.085], [6.906, 5.874, 22.092], [-0.085, 3.961, 21.09], [8.777, 0.83, 15.079], [1.866, 9.997, 15.482], [5.139, 9.982, 22.561], [6.885, 6.266, 18.338], [-0.095, 9.18, 20.382], [-0.048, 0.543, 19.449], [10.088, 6.105, 18.084], [5.137, 2.988, 21.5], [1.637, 8.312, 23.701], [7.036, 2.151, 17.639], [5.151, 2.306, 19.474], [-0.061, 1.37, 21.306], [8.643, 7.406, 21.895], [8.634, 9.976, 22.575], [1.671, 8.105, 19.916], [0.603, 4.75, 13.442], [3.661, 2.266, 14.557], [5.213, 7.404, 18.913], [8.338, 4.856, 18.238], [3.52, 6.241, 17.924], [7.615, 3.746, 12.824], [8.867, 2.236, 19.538], [0.69, 7.687, 13.755], [5.255, 10.405, 18.296], [7.423, 2.308, 14.49], [5.384, 4.344, 12.314], [3.336, 7.917, 16.559], [3.208, 1.278, 12.509], [3.802, 9.94, 16.538], [1.341, 7.812, 15.758], [3.479, 0.628, 19.415], [3.222, 4.106, 17.801], [-0.278, 8.94, 16.46], [1.623, 2.096, 19.499], [3.508, 5.44, 11.253], [2.426, 5.722, 13.196]]}, "run_times": ["melt and quench of 2 cells with the learned potential PET-MAD, 64 runs (165 atoms): 2,137 to 4,841 s each on 4 vCPUs (AMD EPYC, Intel Xeon).", "r²SCAN relaxation, 127 runs (165 atoms): 140 to 736 s each on 16 vCPUs (AMD EPYC, Intel Xeon).", "HSE06 single point, 4 runs (165 atoms): 404 to 910 s each on 16 vCPUs (AMD EPYC, Intel Xeon)."]}